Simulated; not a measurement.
{"formula": "Mg3Ni20B6", "space_group": "Fm-3m", "property": "vacancy", "of": {"defect": "Ni vacancy", "site": ["Ni", "32f", 0.3854, 0.3854, 0.3854], "charge": 0}, "method": {"name": "r²SCAN supercell, relaxed in a fixed cell", "program": "dft", "known_error": "In 25 pure metals the vacancy's energy was 0.3 eV from the measured one on average and up to 1.1 eV off; no alloy or metallic compound was checked, and of magnetic compounds only two oxides, whose O vacancies were 0.3 and 0.9 eV too high."}, "notes": ["It is in a supercell of 116 atoms that repeats every 10.5 Å.", "In the compound the chemical potential of Ni is at most its element's, and wherever it is lower, the vacancy costs less by as much.", "An element's sites are numbered in the order in which the structure lists them."], "values": {"formation_energy_with_its_atom_put_in_its_element_eV": 1.43, "the_same_with_no_atom_moved_eV": 1.88, "element_as": "ferromagnetic fcc Ni (space group Fm-3m)", "change_of_net_moment_muB": 0.0}, "structure": {"cell": {"a": 10.465}, "sites": [["Mg", "4a", 0, 0, 0], ["Mg", "8c", 0.25, 0.25, 0.25], ["Ni", "32f", 0.3854, 0.3854, 0.3854], ["Ni", "48h", 0, 0.1703, 0.1703], ["B", "24e", 0.2708, 0, 0]], "relaxed_in": "r²SCAN", "starting_structure": "a measured one from the Crystallography Open Database"}, "ground_state": {"method": "r²SCAN", "program": "dft", "energy_above_hull_meV_per_atom": 0, "magnetic_order": "none"}, "notes_on_the_results": {"notes": ["Of the sites that DFT relaxed, the cheapest is Ni1.", "Relaxing moves the nearest atoms: 3 B by 0.07 Å outwards; 3 Ni by 0.19 Å inwards; 1 Mg by 0.48 Å inwards.", "A learned potential (PET-OMat) gave DFT its first guesses, and found no other low minimum by pushing the atoms around this vacancy. From the undistorted crystal, DFT reached the same energy. Also relaxed: Ni2, 0.08 eV higher (its largest move is Mg's 0.17 Å)."]}, "run_times": {"this_property": ["Choice of a supercell: 2 s on 16 vCPUs (Intel Xeon).", "The learned potential PET-OMat, relaxations of a supercell with a vacancy (115 atoms, 2 defect positions): 45 s on 16 vCPUs (Intel Xeon).", "r²SCAN relaxation in a fixed cell, 4 runs (3×3×3 k-mesh): from 98 s (116 atoms, 4 steps) to 2.5 min (115 atoms, 4 steps) on 16 vCPUs (AMD EPYC), summing to 7.8 min.", "r²SCAN single point, 11 runs: from 14 s (29 atoms, 8×8×8 k-mesh) to 5.6 min (115 atoms, 128 k-points) on 16 vCPUs (AMD EPYC), summing to 37 min.", "r²SCAN single point (29 atoms, 108 k-points): 19 s on 4 vCPUs (AMD EPYC).", "Together these used 12 vCPU-hours.", "Its runs, timed or not, include those on the perfect crystal, but not any shared ones behind its element's energy."]}}